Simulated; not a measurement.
{"formula": "Ba2SrIn2O6", "space_group": "I4/mmm", "property": "surface energy and band edges", "of": {"face": "(0 0 1)", "termination": "O, with Ba at 0.31 Å beneath it as cut"}, "method": {"name": "r²SCAN on a slab, with HSE06 for the band edges that are marked so", "program": "dft", "known_error": "In our tests on ten faces, ionisation energies were on average 0.4 eV off in HSE06 and 0.8 in r²SCAN, and up to 1.1 and 1.7 too low (MgO), and seven faces' affinities 0.3 and 0.4 eV off on average, and up to 0.9 and 1.2; the surface energy is untested."}, "notes": ["The cut breaks 11.5 Ba–O (2.57 Å) bonds per nm², for the two new faces together.", "The slab is bare and stoichiometric. A learned potential (PET-OMat) chose its cut and starting positions, from which r²SCAN relaxed it, with its middle held. A reconstruction may have been missed.", "The remaining notes are on the crystal's structure and ground state.", "The gap of an oxide of Zn, Cd, In or tetravalent Sn in r²SCAN is often half the real one."], "values": {"surface_energy_J_per_m2": 0.66, "ionisation_energy_eV": 4.17, "electron_affinity_eV": 2.72, "ionisation_energy_hse06_eV": 4.71, "electron_affinity_hse06_eV": 2.51, "gap_at_face_eV": 1.45, "tensile_surface_stress_averaged_over_directions_N_per_m": 1.6, "outer_atoms_move_out_from_slab_middle_A": {"O": -0.02}}, "structure": {"cell": {"a": 4.164, "c": 21.046}, "sites": [["Ba", "4e", 0, 0, 0.1814], ["Sr", "2a", 0, 0, 0], ["In", "4e", 0, 0, 0.4033], ["O", "4e", 0, 0, 0.3038], ["O", "8g", 0, 0.5, 0.0775]], "relaxed_in": "r²SCAN", "starting_structure": "a calculated one, made by putting other elements into a structure from the Materials Project or the Crystallography Open Database and relaxing it with the learned potential PET-OMat", "slab": {"atoms": 22, "thickness_A": 21.0, "surface_cell": {"a": 4.16, "b": 4.16, "gamma": 90.0}}}, "ground_state": {"method": "r²SCAN", "program": "dft", "energy_above_hull_meV_per_atom": 0, "magnetic_order": "none"}, "run_times": {"this_property": ["The learned potential PET-OMat, first guess at the structure, which DFT may not use (11 atoms): 8 s on 4 vCPUs (Intel Xeon).", "The learned potential PET-OMat, screening and relaxations of candidate slabs, 3 runs (at most 128 atoms): from 34 s (1 face) to 4.8 min (13 faces) on 16 vCPUs (AMD EPYC), summing to 7.0 min.", "r²SCAN relaxation in a fixed cell, 3 runs (cell with vacuum): from 9 s (11 atoms, 16 k-points, 2 steps) to 63 s (33 atoms, 8 k-points, 6 steps) on 4 vCPUs (Intel Xeon), summing to 91 s.", "r²SCAN relaxation in a fixed cell, 3 runs (cell with vacuum): from 29 s (55 atoms, 12 k-points, 7 steps) to 46 s (55 atoms, 8 k-points, 6 steps) on 16 vCPUs (AMD EPYC), summing to 1.9 min.", "r²SCAN single point, 9 runs: from 8 s (11 atoms, 75 k-points) to 49 s (33 atoms, 8 k-points, cell with vacuum) on 4 vCPUs, summing to 3.8 min.", "r²SCAN single point, 3 runs (cell with vacuum): from 13 s (33 atoms, 21 k-points) to 48 s (55 atoms, 10 k-points) on 16 vCPUs (AMD EPYC), summing to 83 s.", "r²SCAN single point with band energies, 3 runs (cell with vacuum): from 16 s (22 atoms, 25 k-points, bands at 23 k-points) to 50 s (55 atoms, 10 k-points, bands at 24 k-points) on 16 vCPUs, summing to 1.8 min.", "r²SCAN single point with band energies, 2 runs (11 atoms, bands at 1 k-point): 8 s (49 k-points) and 11 s (147 k-points) on 4 vCPUs (Intel Xeon).", "HSE06 single point with band energies (11 atoms, 147 k-points, bands at 2 k-points): 11 s on 16 vCPUs (AMD EPYC).", "HSE06 single point, 3 runs (cell with vacuum): from 16 s (11 atoms, 9 k-points) to 89 s (33 atoms, 9 k-points) on 16 vCPUs (AMD EPYC), summing to 2.8 min.", "Together these used 4.4 vCPU-hours.", "These runs were for 3 cuts of its faces together."]}}